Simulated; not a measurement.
{"formula": "Y2ZrSb3", "space_group": "I4/mmm", "property": "orbital make-up of the electronic states", "method": {"name": "r²SCAN+rVV10, with Löwdin's projections of the states", "program": "our DFT code", "known_error": "In our tests on 61 crystals, our DFT code and VASP agreed within 0.05 eV on a centre and 1 point on a share nine times in ten, but another choice of orbitals often changes a share by 10 to 60% of itself, and typically moves a centre by 0.1 eV, or by 0.3 for an early metal's d and 0.7 for a metal's p."}, "notes": ["Our DFT code projects the states on free atoms' orbitals, made orthogonal by Löwdin's method, and our own script averages over energy, so counts and shares are approximate.", "A shell's centre is the mean energy of the middle 80% of its filled states, over all its element's atoms, and its marks are the means around their 10% and 90% points. Its count includes its share of the bonds, so a formally empty shell has one too.", "Energies are from the Fermi level, and states are counted down to −17 eV. A shell may have gaps between its marks, so its centre is a mean and needn't be a level. Weight in a distant band can pull a mark far out, and the centre too.", "Densities of states are of both spins, and are converged to about 5%, except beside narrow peaks and in dips. Those at the Fermi level are averaged over about 0.1 eV, so beside a steep edge they take in its tail.", "The rest of the states lies in shells that aren't named, such as most elements' outer s, or in no orbital, as between the atoms. Most metals' empty p shells aren't projected on, so their neighbours' counts and shares take in part of that weight.", "The d shell of Y is wide enough to take in part of the neighbours' states, so its weight in the filled states and at the Fermi level can be too high.", "These states are calculated without spin–orbit coupling, which would split Sb 5p."], "structure": {"cell": {"a": 4.281, "c": 18.114}, "sites": [["Y", "4e", 0, 0, 0.3323], ["Zr", "2a", 0, 0, 0], ["Sb", "2b", 0, 0, 0.5], ["Sb", "4e", 0, 0, 0.1621]], "relaxed_in": "r²SCAN+rVV10", "starting_structure": "a calculated one from the Alexandria database"}, "values": {"filled_shells": {"Y 4d": {"electrons_per_atom": 2.1, "centre_eV": null, "lower_mark_eV": null, "upper_mark_eV": -1.1}, "Zr 4d": {"electrons_per_atom": 2.9, "centre_eV": -2.7, "lower_mark_eV": null, "upper_mark_eV": -0.5}, "Sb 5s": {"electrons_per_atom": 1.5, "centre_eV": -9.78, "lower_mark_eV": -10.4, "upper_mark_eV": -8.8}, "Sb 5p": {"electrons_per_atom": 3.8, "centre_eV": -2.98, "lower_mark_eV": -4.4, "upper_mark_eV": -1.7}}, "states_at_the_fermi_level_per_eV_per_atom": 0.33, "mean_states_per_eV_per_atom_in_ranges_from_the_fermi_level": {"−1.5 to 0 eV": 0.2, "−0.3 to 0 eV": 0.29, "0 to 0.3 eV": 0.4, "0 to 1.5 eV": 0.78}, "shares_at_the_fermi_level_percent": {"Zr 4d": 47, "Y 4d": 31, "Sb 5p": 17, "Sb 5s": 1, "the rest": 5}, "states_at_the_fermi_level_per_eV_per_atom_of_its_element": {"Y 4d": 0.31, "Zr 4d": 0.94, "Sb 5s": 0.005, "Sb 5p": 0.11}}, "ground_state": {"method": "r²SCAN+rVV10", "program": "our DFT code", "energy_above_hull_meV_per_atom": 67, "magnetic_order": "none"}, "notes_on_the_results": {"notes": ["Part of Y 4d lies far down, among the s bands, which pull its lower mark down to −8.2 eV, and can pull its centre too, which comes out at −3.05 eV, so neither is given as a value.", "Part of Zr 4d lies far down, among the s bands, which pull its lower mark down to −6.3 eV, so that isn't given as a value.", "Within 1.5 eV of the Fermi level the density of states, per eV and atom and averaged over about 0.1 eV, is highest (1.22) at +1.15 eV. Within 1.5 eV of the Fermi level it is lowest (0.13) at −0.90 eV."]}, "run_times": {"this_property": ["Our DFT code, r²SCAN+rVV10 single point with density of states (6 atoms, 9×9×9 k-mesh, 16×16×16 k-mesh for the density of states): 32 s on 16 vCPUs (Intel Xeon)."]}}